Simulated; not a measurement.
{"formula": "Cu2P7", "space_group": "C2/m", "property": "point defect", "of": {"defect": "O on P's site", "site": ["P", "8j", 0.1195, 0.3425, 0.1692]}, "method": {"name": "HSE06 supercell at one k-point, with the atoms held where r²SCAN left them after a search in PBEsol, and corrected for its size", "program": "VASP 6.6.1, with our DFT code for the band gap and the permittivities, and pydefect 0.10.1 for the correction"}, "notes": ["Only the nearest neighbours are listed, so longer bonds may be left out."], "caution": "Some of these results are doubtful; see the notes after them.", "values": {"host_band_gap_eV": 1.29, "stable_charges": [0, -1], "transition_levels": [{"charges": "0/-1", "above_valence_band_eV": 0.72, "below_conduction_band_eV": 0.56}]}, "structure": {"cell": {"a": 12.646, "b": 7.243, "c": 14.646, "beta": 107.51}, "sites": [["Cu", "4i", 0.0337, 0, 0.3557], ["Cu", "4i", 0.1562, 0, 0.9669], ["Cu", "4i", 0.2813, 0, 0.5732], ["Cu", "4i", 0.3809, 0, 0.2061], ["P", "4i", 0.1042, 0, 0.796], ["P", "4i", 0.2233, 0, 0.4074], ["P", "4i", 0.3462, 0, 0.0442], ["P", "4i", 0.472, 0, 0.6445], ["P", "8j", 0.0192, 0.2538, 0.5781], ["P", "8j", 0.0924, 0.2646, 0.0181], ["P", "8j", 0.1195, 0.3425, 0.1692], ["P", "8j", 0.2017, 0.2422, 0.6225], ["P", "8j", 0.2053, 0.2346, 0.7758]], "relaxed_in": "r²SCAN", "starting_structure": "a calculated one from the Materials Project"}, "ground_state": {"method": "r²SCAN", "program": "our DFT code", "energy_above_hull_meV_per_atom": 0, "magnetic_order": "none"}, "notes_on_the_results": {"notes": ["Charges from +1 to −1 were calculated, in a supercell of 108 atoms whose images lie 12.6 Å apart. There, at one mean-value k-point, away from Γ, VASP relaxed twelve defect structures with PBEsol, and then, with r²SCAN, the best at each charge that the defect held. A relaxation stops, often at its first step in the second functional, once it is predicted to gain under 4 meV more in the first or 8 meV in the second, and that gain is counted. One that runs out of steps may have up to 50 meV left. The size correction (after Kumagai and Oba) uses a static permittivity of 12.8 to 13.3 by axis. Of three sites it is on the one that is lowest at a charge of +1, by 0.71 and 0.75 eV in PBEsol. Its other charges were started only there, and on another site its levels may differ. Of the nine sites that P has, only three were calculated.", "VASP then ran HSE06 on three of the defect's structures and on the perfect cell, with the atoms held. Those are the states that were stable in r²SCAN or might become so, and the hybrid hasn't tested any other charge. The valence-band top is the perfect cell's highest level, moved by r²SCAN's step from its k-point to the true top, and the gap of 1.3 eV is HSE06's by our DFT code.", "As the Fermi level rises through the gap, the defect's charge goes from 0 to −1. (0/−1) lies 0.72 eV above the valence-band top and 0.56 eV below the conduction-band bottom. No positive state was found to be stable in the gap (though the crossing (+1/0) lies only 0.04 eV inside the valence band).", "Counting from the valence-band top, the study from r²SCAN's energies, in the same gap, has (0/−1) at 0.41 eV. Not all of that study's levels are settled.", "At a charge of 0, with one unpaired electron and 49% of the atoms' spin on one P, it has 2 P at 1.68 Å, where P had 3 P at 2.19 to 2.28 Å (of which 1 P is now 3.39 Å away), and lies 0.8 Å off the site. At a charge of −1, it has 2 P at 1.67 Å, where P had 3 P at 2.19 to 2.28 Å (of which 1 P is now 3.36 Å away), and lies 0.8 Å off the site.", "The remaining notes are on the crystal's structure and ground state.", "At its size, the gap in r²SCAN is typically 20 to 40% too narrow, by our tests, and can be under half the real one."], "on_the_method": {"known_error": "Twenty donors' levels were 0.13 eV from measured ones on average, but the eight deeper than 0.1 eV were 0.3 off and the worst 1.2."}}, "run_times": {"this_property": ["Our DFT code, r²SCAN single point (36 atoms, 15 k-points): 27 s on 4 vCPUs (Intel Xeon Platinum 8223CL).", "Our DFT code, HSE06 single point with band energies (36 atoms, 30 k-points, bands at 1 k-point): 8.2 min on 32 vCPUs (Intel Xeon).", "Our DFT code, r²SCAN single point with band energies (36 atoms, 32 k-points, bands at 4 k-points): 19 s on 4 vCPUs (AMD EPYC 9R45).", "Our DFT code, r²SCAN DFPT Γ-point phonons, permittivity and Born charges with their ground state (36 atoms, 64 k-points, further k-points of its own for the field's response): 10 min on 16 vCPUs (Intel Xeon 6975P-C).", "pydefect, finite-size charge corrections, 13 runs: 2 to 3 s each on 4 vCPUs, summing to 30 s.", "Its runs, timed or not, include those on the perfect crystal, and the semilocal search for the defect's structures."]}}